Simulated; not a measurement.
{"formula": "Mg2Au3Al5", "space_group": "Cmc2_1", "property": "Mössbauer parameters", "of": {"nucleus": "197Au"}, "method": {"name": "r²SCAN", "program": "dft", "known_error": "Those of linear gold(I) were 11 to 38% too small, and those of square-planar gold(III) up to 1.9 mm/s off, most of all where the measured one is near zero."}, "notes": ["Spin–orbit coupling is left out, which can move the gradients at and beside Au. In our tests it moved some heavy elements' by next to nothing, and Bi's in Bi₂Se₃ by over half.", "Where the asymmetry is near 1, the signs and Vzz's axis say little.", "The line was fitted to shifts from −1.47 to +2.45 mm/s, so one outside that range may be further off."], "structure": {"cell": {"a": 4.103, "b": 24.182, "c": 7.2}, "sites": [["Mg", "4a", 0, 0.0232, 0], ["Mg", "4a", 0, 0.3208, 0.1166], ["Au", "4a", 0, 0.1145, 0.7804], ["Au", "4a", 0, 0.2662, 0.6292], ["Au", "4a", 0, 0.4567, 0.7758], ["Al", "4a", 0, 0.0986, 0.4019], ["Al", "4a", 0, 0.2047, 0.323], ["Al", "4a", 0, 0.2094, 0.9309], ["Al", "4a", 0, 0.3757, 0.5304], ["Al", "4a", 0, 0.4435, 0.1494]], "relaxed_in": "r²SCAN", "starting_structure": "a calculated one from the Alexandria database"}, "values": {"sites": {"Au1": {"isomer_shift_mm_per_s": null, "quadrupole_splitting_mm_per_s": 2.98, "Vzz_1e21_V_per_m2": 27.8, "asymmetry": 0.25, "Vzz_axis": "towards a neighbouring Mg"}, "Au2": {"isomer_shift_mm_per_s": null, "quadrupole_splitting_mm_per_s": 1.53, "Vzz_1e21_V_per_m2": 13.5, "asymmetry": 0.65, "Vzz_axis": "at 65° to its shortest bond (to Al)"}, "Au3": {"isomer_shift_mm_per_s": null, "quadrupole_splitting_mm_per_s": 1.54, "Vzz_1e21_V_per_m2": 12.7, "asymmetry": 0.98}}}, "ground_state": {"method": "r²SCAN", "program": "dft", "energy_above_hull_meV_per_atom": 75, "magnetic_order": "none"}, "notes_on_the_results": {"notes": ["The parameters are for atoms at rest. Velocities are for the γ ray of 77.3 keV. The splitting has the sign of eQVzz, for the ground level's tabulated quadrupole moment Q of +547 mb (Stone, IAEA, INDC(NDS)-0833, 2021). A site's number counts its element's sites in the structure's order.", "At Au1 the isomer shift comes out as +5.58 mm/s.", "At Au2 the isomer shift comes out as +5.57 mm/s.", "At Au3 the isomer shift comes out as +5.17 mm/s.", "At Au3 the asymmetry is so near 1 that the quadrupole splitting and Vzz have no sign.", "By Löwdin's projections in the DFT code, Au1's d orbitals hold 9.60 electrons, and dxy + dx²−y² − (dxz + dyz)/2 − dz² is −0.08, with z along the axis of Vzz; Au2's d orbitals hold 9.54 electrons, and dxy + dx²−y² − (dxz + dyz)/2 − dz² is −0.04, with z along the axis of Vzz; Au3's d orbitals hold 9.62 electrons, and dxy + dx²−y² − (dxz + dyz)/2 − dz² is −0.01, with z along the axis of Vzz. These counts move charge from anions to cations, so they compare only between sites with like neighbours, and to about 0.03 electron. A positive imbalance makes Vzz more positive, but uneven p orbitals, which aren't counted, often outweigh it.", "The isomer shift is against a source in Pt, from the density at the nucleus by a straight line that is fitted to the measured shifts of 12 sites. It misses those by nearly a fifth of their range, so the shift isn't given as a value."]}, "run_times": {"this_property": ["r²SCAN single point with electric field gradients (20 atoms, 560 k-points): 3.1 min on 4 vCPUs (Intel Xeon).", "r²SCAN single point with electric field gradients on a coarser k-mesh as a check (20 atoms, 288 k-points): 52 s on 4 vCPUs (AMD EPYC).", "r²SCAN single point (20 atoms, 288 k-points): 23 s on 16 vCPUs (AMD EPYC).", "Together these used 22 vCPU-minutes."]}}